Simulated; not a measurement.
{"material": "TaB on Si(001)", "family": "metallic compounds on silicon and germanium", "design": {"semiconductor": "Si", "face": "(001)", "contact": "TaB"}, "name": "TaB on Si(001)", "semiconductor": "Si", "semiconductor_face": "(001)", "contact": "TaB", "contact_structure": "relaxed from COD 2310099", "contact_space_group": "Cmcm", "spin": "none, so any magnetic order is left out", "terminating_element": null, "segregated_element": null, "method": "Periodic cells of alternating semiconductor and contact, each with two interfaces and its own orientation of the contact, which takes the strain. The learned potential PET-MAD chose each cell's endings and arrangement. Our DFT code then relaxed all but the semiconductor's middle in r²SCAN (PAW, 480 eV). A barrier joins r²SCAN's Fermi level to the bulk's HSE06 band edges through the electrostatic potential in that middle, with spin–orbit coupling in the valence edge. It and the interface energy are means of the cell's two interfaces. The interface energy is against the bulk semiconductor and the strained contact, whose strain energy is the learned potential's, at the chemical potentials given, which are in the middle of any range that is left free, and against the pure element for any added atoms. That with no reservoir has each cell at the potentials that favour it least, of those that the two crystals allow. A relaxation has settled once its forces are under 0.12 eV/Å and the next step promises under 0.03 eV, or once they are under 0.35 eV/Å and two steps have gained under 0.03 eV.", "check_against_measurements": {"summary": "This method failed its comparison with measurements on such contacts. Against published barriers of 12 compound contacts on Si and Ge, half of them sputtered nitrides and most with one reading, it was 0.30 eV off (root mean square). The difference between two contacts was 0.36 eV off, which is worse than the 0.26 eV of predicting none, and had the right sign in only 7 of 18 pairs that differ by 0.2 eV or more. Three of the nitrides, including the worst miss, had an amorphous layer at the interface, which the calculation lacks, but it fails without them too. SiGe and interface energies are unchecked. So these values are this method's, and aren't known to be a real contact's.", "properties": {}}, "notes": ["every interface is clean and at 0 K; the search lets the outer 3 to 4 Å of each crystal mix, which for a reactive metal can take up most or all of the contact, as that may be only 11 Å thick", "the search is short and can miss the lowest arrangement, and the barriers have no image lowering or band bending", "the k-mesh is shifted to leave out the zone's centre, so states at a band's very edge aren't sampled; a negative barrier means that the Fermi level lies in the band, and its size is rough", "VASP supplied the band edges' small steps from the k-mesh to the true extrema, and the spin–orbit shift"], "electron_barrier_eV": 0.52, "hole_barrier_eV": 0.6, "hse06_band_gap_eV": 1.12, "interface_energy_J_per_m2": 2.05, "interface_energy_with_no_reservoir_J_per_m2": 2.97, "values_are": "means over the cells", "cells_without_a_result": 0, "barrier_standard_error_eV": 0.07, "barrier_standard_error_is": "from the 0.14 eV by which such a contact's cells usually scatter", "chemical_potentials_against_the_elements_eV": {"Si": 0.0, "Ta": -0.88, "B": -0.88}, "cells": [{"contact_face": "(110)", "contact_strains_percent": [3.5, -2.4], "area_angstrom2": 88.8, "formula": "B49Si98Ta61", "electron_barrier_eV": 0.5, "hole_barrier_eV": 0.62, "interface_energy_J_per_m2": 2.2, "rough_electron_barriers_at_the_semiconductors_upper_and_lower_faces_from_the_field_in_its_middle_eV": [0.63, 0.37], "depth_of_the_deepest_atom_whose_bonding_differs_from_the_bulks_angstrom": 4.0, "k_mesh": [4, 2, 1], "largest_force_eV_per_angstrom": 0.067, "relaxation_settled": true, "thickest_mixed_layer_angstrom": 1.3, "contact_atoms": 110, "contact_atoms_over_3.6_angstrom_from_the_semiconductors": 75, "structure_from_the_learned_potential": {"lattice_angstrom": [[7.693, 0.0, 0.0], [0.0, 11.539, 0.0], [-2.546, -4.499, 35.96]], "species": ["Ta", "Ta", "Ta", "Ta", "Ta", "Ta", "B", "B", "B", "B", "B", "B", "B", "B", "B", "B", "B", "B", "Ta", "Ta", "Ta", "Ta", "Ta", "Ta", "Ta", "Ta", "Ta", "Ta", "Ta", "Ta", "Si", "Si", "Si", "Si", "Si", "Si", "Si", "Si", "Si", "Si", "Ta", "Si", "Si", "Si", "Si", "Si", "Si", "Si", "Si", "Si", "Si", "Si", "Si", "Si", "Si", "Si", "Si", "Si", "Si", "Si", "Si", "Si", "Si", "Si", "Si", "Si", "Si", "Si", "Si", "Si", "Si", "Si", "Si", "Si", "Si", "Si", "Si", "Si", "Si", "Si", "Si", "Si", "Si", "Si", "Si", "Si", "Si", "Si", "Si", "Si", "Si", "Si", "Si", "Si", "Si", "Si", "Si", "Si", "Si", "Si", "Si", "Si", "Si", "Si", "Si", "Si", "Si", "Si", "Si", "Si", "Si", "Si", "Si", "Si", "Si", "Si", "Si", "Si", "Si", "Si", "Si", "Si", "Si", "Si", "Si", "B", "Si", "Si", "Si", "Si", "Ta", "Ta", "Ta", "Ta", "Ta", "Ta", "Ta", "Ta", "Ta", "Ta", "Ta", "Ta", "B", "B", "B", "B", "B", "B", "B", "B", "B", "B", "B", "B", "Ta", "Ta", "Ta", "Ta", "Ta", "Ta", "Ta", "Ta", "Ta", "Ta", "Ta", "Ta", "B", "B", "B", "B", "B", "B", "B", "B", "B", "B", "B", "B", "Ta", "Ta", "Ta", "Ta", "Ta", "Ta", "Ta", "Ta", "Ta", "Ta", "Ta", "Ta", "B", "B", "B", "B", "B", "B", "B", "B", "B", "B", "B", "B", "Ta", "Ta", "Ta", "Ta", "Ta", "Ta"], "cartesian_positions_angstrom": [[4.959, 0.853, -15.702], [4.963, 6.618, -15.692], [7.506, 10.462, -15.695], [2.39, 2.77, -15.69], [7.543, 4.687, -15.685], [2.386, 8.531, -15.683], [6.197, 8.516, -14.82], [3.624, 10.384, -14.818], [1.11, 6.578, -14.798], [1.04, 0.794, -14.799], [3.653, 4.641, -14.786], [6.217, 2.722, -14.788], [6.989, 6.656, -14.436], [4.387, 2.837, -14.419], [4.383, 8.609, -14.412], [6.93, 0.932, -14.408], [1.785, 10.524, -14.403], [1.864, 4.735, -14.392], [3.054, 0.835, -13.675], [5.649, 4.701, -13.584], [5.592, 10.494, -13.555], [0.47, 8.555, -13.547], [0.529, 2.781, -13.519], [3.095, 6.61, -13.463], [5.661, 7.549, -12.763], [0.495, 5.61, -12.711], [3.023, 9.504, -12.667], [5.578, 1.834, -12.662], [0.389, 11.424, -12.65], [3.12, 3.716, -12.598], [1.968, 1.535, -11.539], [4.193, 0.005, -11.457], [6.809, 3.832, -11.428], [1.548, 7.506, -11.395], [6.52, 9.576, -11.329], [3.898, 7.66, -10.956], [1.109, 9.752, -10.86], [7.414, 1.683, -10.691], [3.719, 5.371, -10.474], [4.079, 2.257, -10.341], [1.548, 3.719, -10.292], [7.57, 5.857, -10.208], [3.735, 9.752, -9.939], [5.832, 9.624, -8.986], [5.596, 5.679, -8.945], [1.87, 5.802, -8.825], [5.873, 1.919, -8.828], [2.18, 1.898, -8.746], [1.838, 9.672, -8.665], [5.72, 7.669, -7.617], [5.792, 11.505, -7.548], [5.849, 3.84, -7.494], [1.957, 3.87, -7.434], [1.891, 7.69, -7.437], [1.915, 0.042, -7.385], [3.892, -0.007, -6.117], [3.915, 3.846, -6.132], [3.859, 7.7, -6.139], [-0.039, 0.022, -6.104], [0.029, 3.846, -6.1], [-0.077, 7.67, -6.152], [3.846, 1.923, -4.76], [3.846, 5.77, -4.76], [3.846, 9.616, -4.76], [0.0, 1.923, -4.76], [0.0, 5.77, -4.76], [0.0, 9.616, -4.76], [5.77, 9.616, -3.4], [5.77, 1.923, -3.4], [5.77, 5.77, -3.4], [1.923, 9.616, -3.4], [1.923, 1.923, -3.4], [1.923, 5.77, -3.4], [5.77, 11.539, -2.04], [5.77, 3.846, -2.04], [5.77, 7.693, -2.04], [1.923, 11.539, -2.04], [1.923, 3.846, -2.04], [1.923, 7.693, -2.04], [0.0, 7.693, -0.68], [0.0, 0.0, -0.68], [0.0, 3.846, -0.68], [3.846, 7.693, -0.68], [3.846, 0.0, -0.68], [3.846, 3.846, -0.68], [0.0, 9.616, 0.68], [0.0, 1.923, 0.68], [0.0, 5.77, 0.68], [3.846, 9.616, 0.68], [3.846, 1.923, 0.68], [3.846, 5.77, 0.68], [1.923, 5.77, 2.04], [1.923, 9.616, 2.04], [1.923, 1.923, 2.04], [5.77, 5.77, 2.04], [5.77, 9.616, 2.04], [5.77, 1.923, 2.04], [1.923, 7.693, 3.4], [1.923, 11.539, 3.4], [1.923, 3.846, 3.4], [5.77, 7.693, 3.4], [5.77, 11.539, 3.4], [5.77, 3.846, 3.4], [3.846, 3.846, 4.76], [3.846, 7.693, 4.76], [3.846, 0.0, 4.76], [0.0, 3.846, 4.76], [0.0, 7.693, 4.76], [0.0, 0.0, 4.76], [5.588, 1.354, 6.703], [3.925, 5.771, 6.143], [3.917, 9.616, 6.153], [3.478, 1.96, 6.087], [7.804, 5.764, 6.287], [7.673, 9.642, 6.079], [7.751, 1.883, 6.033], [1.925, 10.446, 7.086], [5.858, 9.324, 7.572], [1.676, 1.263, 7.691], [2.086, 5.823, 7.591], [4.832, 5.913, 8.358], [6.392, 2.43, 8.575], [4.931, 11.508, 8.438], [7.145, 5.897, 8.722], [4.034, 2.343, 9.001], [6.164, 7.792, 8.861], [4.001, 8.074, 8.949], [7.3, 11.587, 8.986], [1.85, 3.938, 8.973], [1.728, 9.713, 9.196], [3.052, 11.76, 10.207], [5.595, 4.136, 10.23], [0.43, 7.859, 10.246], [5.642, 9.794, 10.205], [0.55, 2.136, 10.227], [2.993, 5.99, 10.229], [5.603, 1.176, 11.046], [5.546, 6.962, 11.086], [0.443, 5.032, 11.088], [3.024, 3.121, 11.188], [0.467, 10.759, 11.201], [3.031, 8.838, 11.186], [4.275, 10.724, 11.959], [6.841, 3.048, 11.953], [4.253, 4.981, 11.98], [1.721, 1.104, 11.98], [1.686, 6.883, 11.979], [6.837, 8.798, 11.992], [5.033, 3.148, 12.348], [-0.14, 6.991, 12.359], [-0.112, 1.239, 12.354], [2.47, 10.857, 12.373], [5.027, 8.919, 12.374], [2.425, 5.097, 12.375], [3.713, 1.183, 13.246], [6.256, 5.028, 13.252], [6.258, 10.803, 13.254], [1.127, 3.103, 13.256], [3.688, 6.951, 13.267], [1.124, 8.861, 13.269], [6.232, 7.89, 14.151], [6.24, 2.124, 14.131], [3.678, 9.821, 14.151], [1.098, 5.968, 14.15], [3.675, 4.051, 14.145], [1.114, 11.745, 14.153], [4.917, 5.916, 15.049], [4.924, 11.688, 15.047], [2.351, 7.835, 15.056], [7.48, 3.992, 15.046], [2.36, 2.068, 15.046], [7.48, 9.76, 15.054], [5.666, 4.114, 15.421], [5.668, 9.888, 15.426], [3.096, 6.038, 15.427], [0.538, 2.193, 15.425], [3.106, 11.814, 15.422], [0.532, 7.962, 15.432], [4.353, 2.141, 16.316], [4.346, 7.911, 16.318], [1.782, 4.063, 16.318], [6.916, 11.759, 16.318], [1.785, 9.835, 16.318], [6.908, 5.987, 16.32], [6.884, 8.849, 17.21], [6.886, 3.076, 17.205], [4.325, 10.773, 17.206], [1.754, 6.925, 17.208], [4.32, 5.0, 17.203], [1.761, 1.156, 17.207], [5.563, 6.872, 18.099], [5.577, 1.102, 18.103], [3.005, 8.798, 18.097], [0.435, 4.943, 18.101], [3.008, 3.024, 18.098], [0.445, 10.719, 18.103], [6.312, 5.068, 18.479], [6.323, 10.845, 18.475], [3.75, 6.997, 18.472], [1.186, 3.148, 18.48], [3.759, 1.225, 18.477], [1.186, 8.925, 18.473], [5.002, 3.095, 19.374], [4.995, 8.871, 19.38], [2.427, 5.02, 19.369], [-0.119, 1.174, 19.389], [2.44, 10.791, 19.378], [-0.145, 6.935, 19.374]]}, "structure_relaxed_in_r2scan": {"lattice_angstrom": [[7.693, 0.0, 0.0], [0.0, 11.539, 0.0], [-2.545, -4.49, 36.035]], "species": ["Ta", "Ta", "Ta", "Ta", "Ta", "Ta", "B", "B", "B", "B", "B", "B", "B", "B", "B", "B", "B", "B", "Ta", "Ta", "Ta", "Ta", "Ta", "Ta", "Ta", "Ta", "Ta", "Ta", "Ta", "Ta", "Si", "Si", "Si", "Si", "Si", "Si", "Si", "Si", "Si", "Si", "Ta", "Si", "Si", "Si", "Si", "Si", "Si", "Si", "Si", "Si", "Si", "Si", "Si", "Si", "Si", "Si", "Si", "Si", "Si", "Si", "Si", "Si", "Si", "Si", "Si", "Si", "Si", "Si", "Si", "Si", "Si", "Si", "Si", "Si", "Si", "Si", "Si", "Si", "Si", "Si", "Si", "Si", "Si", "Si", "Si", "Si", "Si", "Si", "Si", "Si", "Si", "Si", "Si", "Si", "Si", "Si", "Si", "Si", "Si", "Si", "Si", "Si", "Si", "Si", "Si", "Si", "Si", "Si", "Si", "Si", "Si", "Si", "Si", "Si", "Si", "Si", "Si", "Si", "Si", "Si", "Si", "Si", "Si", "Si", "Si", "B", "Si", "Si", "Si", "Si", "Ta", "Ta", "Ta", "Ta", "Ta", "Ta", "Ta", "Ta", "Ta", "Ta", "Ta", "Ta", "B", "B", "B", "B", "B", "B", "B", "B", "B", "B", "B", "B", "Ta", "Ta", "Ta", "Ta", "Ta", "Ta", "Ta", "Ta", "Ta", "Ta", "Ta", "Ta", "B", "B", "B", "B", "B", "B", "B", "B", "B", "B", "B", "B", "Ta", "Ta", "Ta", "Ta", "Ta", "Ta", "Ta", "Ta", "Ta", "Ta", "Ta", "Ta", "B", "B", "B", "B", "B", "B", "B", "B", "B", "B", "B", "B", "Ta", "Ta", "Ta", "Ta", "Ta", "Ta"], "cartesian_positions_angstrom": [[4.971, 0.835, -15.738], [4.969, 6.602, -15.729], [7.511, 10.454, -15.729], [2.402, 2.765, -15.721], [7.547, 4.667, -15.716], [2.394, 8.521, -15.716], [6.193, 8.51, -14.865], [3.617, 10.381, -14.848], [1.101, 6.574, -14.841], [1.043, 0.781, -14.847], [3.649, 4.65, -14.813], [6.223, 2.708, -14.829], [7.003, 6.649, -14.494], [4.413, 2.818, -14.447], [4.401, 8.593, -14.45], [6.952, 0.922, -14.445], [1.801, 10.532, -14.443], [1.881, 4.726, -14.425], [3.062, 0.842, -13.719], [5.658, 4.696, -13.634], [5.607, 10.499, -13.596], [0.475, 8.562, -13.615], [0.554, 2.776, -13.562], [3.09, 6.646, -13.508], [5.696, 7.508, -12.793], [0.485, 5.61, -12.762], [3.021, 9.507, -12.683], [5.611, 1.822, -12.676], [0.402, 11.41, -12.65], [3.147, 3.698, -12.617], [1.971, 1.53, -11.597], [4.162, 0.012, -11.507], [6.857, 3.806, -11.452], [1.539, 7.479, -11.434], [6.516, 9.487, -11.358], [3.911, 7.681, -11.003], [1.091, 9.733, -10.877], [7.424, 1.638, -10.679], [3.755, 5.387, -10.504], [4.083, 2.162, -10.382], [1.57, 3.722, -10.323], [7.586, 5.887, -10.251], [3.73, 9.757, -9.935], [5.854, 9.613, -9.0], [5.629, 5.658, -8.949], [1.898, 5.85, -8.878], [5.864, 1.888, -8.818], [2.064, 1.917, -8.717], [1.811, 9.646, -8.681], [5.713, 7.66, -7.626], [5.782, 11.48, -7.534], [5.84, 3.824, -7.485], [1.939, 3.888, -7.443], [1.892, 7.684, -7.42], [1.899, 0.019, -7.396], [3.881, -0.009, -6.118], [3.9, 3.847, -6.133], [3.865, 7.7, -6.136], [-0.047, 0.019, -6.099], [0.021, 3.852, -6.095], [-0.086, 7.664, -6.152], [3.846, 1.923, -4.76], [3.846, 5.77, -4.76], [3.846, 9.616, -4.76], [0.0, 1.923, -4.76], [0.0, 5.77, -4.76], [0.0, 9.616, -4.76], [5.77, 9.616, -3.4], [5.77, 1.923, -3.4], [5.77, 5.77, -3.4], [1.923, 9.616, -3.4], [1.923, 1.923, -3.4], [1.923, 5.77, -3.4], [5.77, 11.539, -2.04], [5.77, 3.846, -2.04], [5.77, 7.693, -2.04], [1.923, 11.539, -2.04], [1.923, 3.846, -2.04], [1.923, 7.693, -2.04], [0.0, 7.693, -0.68], [0.0, 0.0, -0.68], [0.0, 3.846, -0.68], [3.846, 7.693, -0.68], [3.846, 0.0, -0.68], [3.846, 3.846, -0.68], [0.0, 9.616, 0.68], [0.0, 1.923, 0.68], [0.0, 5.77, 0.68], [3.846, 9.616, 0.68], [3.846, 1.923, 0.68], [3.846, 5.77, 0.68], [1.923, 5.77, 2.04], [1.923, 9.616, 2.04], [1.923, 1.923, 2.04], [5.77, 5.77, 2.04], [5.77, 9.616, 2.04], [5.77, 1.923, 2.04], [1.923, 7.693, 3.4], [1.923, 11.539, 3.4], [1.923, 3.846, 3.4], [5.77, 7.693, 3.4], [5.77, 11.539, 3.4], [5.77, 3.846, 3.4], [3.846, 3.846, 4.76], [3.846, 7.693, 4.76], [3.846, 0.0, 4.76], [0.0, 3.846, 4.76], [0.0, 7.693, 4.76], [0.0, 0.0, 4.76], [5.607, 1.401, 6.744], [3.966, 5.765, 6.135], [3.892, 9.623, 6.158], [3.48, 1.943, 6.077], [7.78, 5.766, 6.324], [7.644, 9.634, 6.081], [7.758, 1.881, 6.002], [1.876, 10.451, 7.1], [5.815, 9.352, 7.588], [1.633, 1.326, 7.699], [2.111, 5.825, 7.564], [4.86, 5.906, 8.35], [6.304, 2.472, 8.642], [4.926, 11.611, 8.509], [7.166, 5.931, 8.795], [3.989, 2.405, 9.064], [6.202, 7.82, 8.95], [4.108, 8.072, 9.066], [7.318, 11.617, 9.042], [1.829, 3.989, 9.0], [1.763, 9.798, 9.238], [3.04, 11.823, 10.265], [5.571, 4.202, 10.267], [0.441, 7.922, 10.27], [5.653, 9.831, 10.236], [0.545, 2.164, 10.236], [2.995, 6.05, 10.21], [5.602, 1.21, 11.081], [5.577, 6.991, 11.156], [0.452, 5.047, 11.13], [3.013, 3.15, 11.238], [0.468, 10.78, 11.256], [3.039, 8.871, 11.226], [4.275, 10.768, 12.002], [6.832, 3.084, 11.988], [4.235, 5.029, 12.009], [1.703, 1.145, 12.02], [1.684, 6.911, 12.013], [6.842, 8.838, 12.04], [5.041, 3.178, 12.394], [-0.112, 7.03, 12.4], [-0.101, 1.265, 12.398], [2.485, 10.884, 12.424], [5.048, 8.942, 12.416], [2.445, 5.142, 12.402], [3.709, 1.218, 13.29], [6.26, 5.06, 13.28], [6.263, 10.833, 13.291], [1.126, 3.141, 13.294], [3.695, 6.99, 13.297], [1.133, 8.898, 13.312], [6.245, 7.913, 14.204], [6.246, 2.145, 14.179], [3.689, 9.839, 14.196], [1.109, 5.989, 14.194], [3.682, 4.07, 14.19], [1.119, 11.764, 14.202], [4.915, 5.941, 15.08], [4.919, 11.716, 15.081], [2.352, 7.861, 15.088], [7.475, 4.019, 15.076], [2.356, 2.098, 15.08], [7.479, 9.794, 15.086], [5.676, 4.124, 15.46], [5.682, 9.897, 15.467], [3.109, 6.044, 15.463], [0.548, 2.201, 15.465], [3.115, 11.824, 15.465], [0.547, 7.965, 15.472], [4.349, 2.162, 16.349], [4.347, 7.929, 16.352], [1.781, 4.084, 16.35], [6.917, 11.78, 16.353], [1.784, 9.854, 16.354], [6.911, 6.006, 16.354], [6.898, 8.859, 17.251], [6.897, 3.087, 17.243], [4.335, 10.78, 17.246], [1.767, 6.932, 17.249], [4.328, 5.006, 17.244], [1.769, 1.164, 17.248], [5.564, 6.893, 18.133], [5.572, 1.121, 18.139], [3.005, 8.82, 18.13], [0.432, 4.966, 18.136], [3.004, 3.048, 18.132], [0.444, 10.742, 18.136], [6.324, 5.075, 18.52], [6.336, 10.846, 18.519], [3.763, 6.998, 18.513], [1.198, 3.152, 18.519], [3.772, 1.226, 18.516], [1.202, 8.923, 18.516], [5.006, 3.103, 19.398], [5.003, 8.879, 19.399], [2.431, 5.029, 19.401], [-0.114, 1.182, 19.417], [2.438, 10.797, 19.41], [-0.137, 6.948, 19.402]]}}, {"contact_face": "(110)", "contact_strains_percent": [4.7, -3.5], "area_angstrom2": 88.8, "formula": "B48Si96Ta60", "electron_barrier_eV": 0.46, "hole_barrier_eV": 0.66, "interface_energy_J_per_m2": 2.0, "rough_electron_barriers_at_the_semiconductors_upper_and_lower_faces_from_the_field_in_its_middle_eV": [0.33, 0.59], "depth_of_the_deepest_atom_whose_bonding_differs_from_the_bulks_angstrom": 4.2, "k_mesh": [6, 2, 1], "largest_force_eV_per_angstrom": 0.05, "relaxation_settled": true, "thickest_mixed_layer_angstrom": 0.0, "contact_atoms": 108, "contact_atoms_over_3.6_angstrom_from_the_semiconductors": 76, "structure_from_the_learned_potential": {"lattice_angstrom": [[3.846, 3.846, 0.0], [-11.539, 11.539, 0.0], [4.065, -3.617, 35.096]], "species": ["Ta", "Ta", "Ta", "Ta", "Ta", "Ta", "B", "B", "B", "B", "B", "B", "B", "B", "B", "B", "B", "B", "Ta", "Ta", "Ta", "Ta", "Ta", "Ta", "Ta", "Ta", "Ta", "Ta", "Ta", "Ta", "Si", "Si", "Si", "Si", "Si", "Si", "Si", "Si", "Si", "Si", "Si", "Si", "Si", "Si", "Si", "Si", "Si", "Si", "Si", "Si", "Si", "Si", "Si", "Si", "Si", "Si", "Si", "Si", "Si", "Si", "Si", "Si", "Si", "Si", "Si", "Si", "Si", "Si", "Si", "Si", "Si", "Si", "Si", "Si", "Si", "Si", "Si", "Si", "Si", "Si", "Si", "Si", "Si", "Si", "Si", "Si", "Si", "Si", "Si", "Si", "Si", "Si", "Si", "Si", "Si", "Si", "Si", "Si", "Si", "Si", "Si", "Si", "Si", "Si", "Si", "Si", "Si", "Si", "Si", "Si", "Si", "Si", "Si", "Si", "Si", "Si", "Si", "Si", "Si", "Si", "Si", "Si", "Si", "Si", "Si", "Si", "Ta", "Ta", "Ta", "Ta", "Ta", "Ta", "Ta", "Ta", "Ta", "Ta", "Ta", "Ta", "B", "B", "B", "B", "B", "B", "B", "B", "B", "B", "B", "B", "Ta", "Ta", "Ta", "Ta", "Ta", "Ta", "Ta", "Ta", "Ta", "Ta", "Ta", "Ta", "B", "B", "B", "B", "B", "B", "B", "B", "B", "B", "B", "B", "Ta", "Ta", "Ta", "Ta", "Ta", "Ta", "Ta", "Ta", "Ta", "Ta", "Ta", "Ta", "B", "B", "B", "B", "B", "B", "B", "B", "B", "B", "B", "B", "Ta", "Ta", "Ta", "Ta", "Ta", "Ta"], "cartesian_positions_angstrom": [[-10.547, 11.563, -14.43], [1.618, 4.512, -14.418], [-7.343, 10.92, -14.42], [-1.573, 5.157, -14.396], [-4.117, 10.289, -14.398], [-4.765, 5.796, -14.386], [-7.046, 13.121, -13.543], [-1.257, 7.383, -13.51], [1.258, 2.232, -13.53], [-7.698, 8.656, -13.518], [-4.453, 8.0, -13.488], [-1.917, 2.875, -13.497], [0.232, 6.026, -13.143], [-8.754, 12.425, -13.152], [-0.429, 1.523, -13.143], [-2.963, 6.665, -13.117], [-5.54, 11.78, -13.131], [-6.15, 7.288, -13.089], [3.068, 3.091, -12.342], [-5.872, 9.51, -12.309], [-9.12, 10.135, -12.284], [-3.307, 4.362, -12.205], [-0.134, 3.711, -12.221], [-2.649, 8.849, -12.184], [-1.377, 6.272, -11.442], [-7.194, 12.026, -11.444], [-10.371, 12.655, -11.435], [-3.963, 11.43, -11.402], [-4.55, 6.886, -11.382], [1.772, 5.587, -11.4], [-4.37, 9.148, -10.117], [-7.175, 14.283, -10.139], [-7.238, 9.793, -10.088], [1.94, 3.279, -10.029], [-1.011, 8.442, -9.868], [-0.264, 2.458, -9.734], [-0.203, 4.817, -9.711], [-5.512, 12.67, -9.532], [-6.262, 6.546, -9.504], [-8.979, 11.456, -9.529], [-2.509, 5.576, -9.128], [1.704, 5.581, -8.558], [-5.768, 9.55, -8.322], [-1.944, 7.5, -7.724], [-2.075, 3.837, -7.478], [1.996, 3.353, -7.482], [-5.716, 11.64, -7.397], [-5.852, 7.501, -7.359], [-9.507, 12.284, -7.368], [-7.708, 7.694, -6.03], [-7.671, 11.594, -6.104], [-3.98, 3.823, -6.136], [-3.808, 7.675, -6.198], [-11.466, 11.545, -6.178], [-0.026, 3.82, -6.184], [-7.693, 9.616, -4.76], [-7.693, 13.462, -4.76], [-3.846, 5.77, -4.76], [-3.846, 9.616, -4.76], [0.0, 1.923, -4.76], [0.0, 5.77, -4.76], [-5.77, 5.77, -3.4], [-5.77, 9.616, -3.4], [-1.923, 1.923, -3.4], [-1.923, 5.77, -3.4], [-9.616, 9.616, -3.4], [-9.616, 13.462, -3.4], [-5.77, 7.693, -2.04], [-5.77, 11.539, -2.04], [-1.923, 3.846, -2.04], [-1.923, 7.693, -2.04], [-9.616, 11.539, -2.04], [1.923, 3.846, -2.04], [-3.846, 3.846, -0.68], [-3.846, 7.693, -0.68], [-11.539, 11.539, -0.68], [0.0, 3.846, -0.68], [-7.693, 7.693, -0.68], [-7.693, 11.539, -0.68], [-3.846, 5.77, 0.68], [-3.846, 9.616, 0.68], [0.0, 1.923, 0.68], [0.0, 5.77, 0.68], [-7.693, 9.616, 0.68], [-7.693, 13.462, 0.68], [-1.923, 1.923, 2.04], [-1.923, 5.77, 2.04], [-9.616, 9.616, 2.04], [-9.616, 13.462, 2.04], [-5.77, 5.77, 2.04], [-5.77, 9.616, 2.04], [-1.923, 3.846, 3.4], [-1.923, 7.693, 3.4], [-9.616, 11.539, 3.4], [1.923, 3.846, 3.4], [-5.77, 7.693, 3.4], [-5.77, 11.539, 3.4], [-11.539, 11.539, 4.76], [0.0, 3.846, 4.76], [-7.693, 7.693, 4.76], [-7.693, 11.539, 4.76], [-3.846, 3.846, 4.76], [-3.846, 7.693, 4.76], [-0.03, 1.957, 6.146], [-0.029, 5.749, 6.231], [-7.726, 9.611, 6.005], [-7.7, 13.48, 6.028], [-3.79, 5.759, 6.195], [-3.797, 9.592, 6.16], [-5.847, 9.608, 7.35], [-9.622, 9.658, 7.376], [1.956, 2.043, 7.405], [-5.674, 5.81, 7.606], [-1.937, 1.993, 7.6], [-1.928, 5.53, 7.72], [-6.014, 11.539, 8.703], [-9.32, 11.644, 8.704], [-6.563, 7.765, 8.793], [2.711, 3.915, 8.801], [-3.305, 7.208, 8.824], [-2.191, 3.663, 9.29], [-1.232, 8.174, 9.368], [0.697, 2.926, 9.459], [-4.657, 8.98, 9.474], [-7.219, 13.832, 9.538], [-8.087, 9.496, 9.542], [1.342, 5.215, 10.619], [-1.886, 5.92, 10.588], [-5.079, 6.579, 10.642], [0.672, 0.731, 10.727], [-7.656, 11.668, 10.734], [-4.434, 11.081, 10.75], [-3.096, 8.433, 11.498], [-3.763, 3.932, 11.486], [2.573, 2.67, 11.537], [-0.636, 3.32, 11.546], [-6.34, 9.08, 11.561], [-9.572, 9.72, 11.671], [-0.296, 5.512, 12.34], [-3.476, 6.144, 12.357], [-0.973, 1.027, 12.394], [-6.676, 6.779, 12.408], [-9.301, 11.935, 12.432], [-6.07, 11.272, 12.44], [1.185, 4.177, 12.773], [-2.002, 4.839, 12.756], [-5.176, 5.452, 12.762], [-4.533, 9.916, 12.812], [-11.004, 11.219, 12.832], [-7.744, 10.562, 12.845], [-1.686, 7.019, 13.659], [-4.879, 7.65, 13.673], [-2.353, 2.528, 13.67], [0.84, 1.891, 13.692], [-8.097, 8.284, 13.711], [-7.487, 12.78, 13.716], [-0.429, 4.431, 14.546], [2.765, 3.787, 14.568], [-3.614, 5.065, 14.541], [-6.175, 10.186, 14.588], [-2.961, 9.543, 14.56], [-9.4, 10.839, 14.593], [-0.772, 2.14, 15.471], [-9.112, 13.043, 15.482], [-0.116, 6.623, 15.459], [-6.51, 7.894, 15.471], [-3.306, 7.256, 15.458], [-5.89, 12.389, 15.485], [0.723, 0.814, 15.86], [-7.593, 11.7, 15.87], [1.368, 5.304, 15.846], [-5.019, 6.574, 15.841], [-1.825, 5.942, 15.837], [-4.376, 11.054, 15.861], [-7.303, 13.91, 16.754], [-7.934, 9.416, 16.751], [1.032, 3.016, 16.752], [-1.514, 8.136, 16.74], [-2.164, 3.655, 16.746], [-4.719, 8.773, 16.743], [-0.242, 5.543, 17.624], [-0.892, 1.06, 17.63], [-3.442, 6.179, 17.618], [-6.016, 11.31, 17.629], [-6.648, 6.819, 17.621], [-9.228, 11.956, 17.632], [-0.579, 3.256, 18.534], [-8.923, 14.159, 18.531], [-3.781, 3.894, 18.524], [-6.358, 9.024, 18.513], [-3.142, 8.378, 18.512], [-9.566, 9.667, 18.524], [0.909, 1.938, 18.912], [-7.429, 12.831, 18.904], [-2.287, 2.573, 18.91], [-4.851, 7.691, 18.892], [-1.642, 7.054, 18.902], [-8.066, 8.34, 18.898], [-10.968, 11.187, 19.81], [-7.773, 10.542, 19.805], [1.22, 4.137, 19.82], [-5.194, 5.406, 19.796], [-1.98, 4.766, 19.819], [-4.561, 9.894, 19.788]]}, "structure_relaxed_in_r2scan": {"lattice_angstrom": [[3.846, 3.846, 0.0], [-11.539, 11.539, 0.0], [4.064, -3.681, 35.113]], "species": ["Ta", "Ta", "Ta", "Ta", "Ta", "Ta", "B", "B", "B", "B", "B", "B", "B", "B", "B", "B", "B", "B", "Ta", "Ta", "Ta", "Ta", "Ta", "Ta", "Ta", "Ta", "Ta", "Ta", "Ta", "Ta", "Si", "Si", "Si", "Si", "Si", "Si", "Si", "Si", "Si", "Si", "Si", "Si", "Si", "Si", "Si", "Si", "Si", "Si", "Si", "Si", "Si", "Si", "Si", "Si", "Si", "Si", "Si", "Si", "Si", "Si", "Si", "Si", "Si", "Si", "Si", "Si", "Si", "Si", "Si", "Si", "Si", "Si", "Si", "Si", "Si", "Si", "Si", "Si", "Si", "Si", "Si", "Si", "Si", "Si", "Si", "Si", "Si", "Si", "Si", "Si", "Si", "Si", "Si", "Si", "Si", "Si", "Si", "Si", "Si", "Si", "Si", "Si", "Si", "Si", "Si", "Si", "Si", "Si", "Si", "Si", "Si", "Si", "Si", "Si", "Si", "Si", "Si", "Si", "Si", "Si", "Si", "Si", "Si", "Si", "Si", "Si", "Ta", "Ta", "Ta", "Ta", "Ta", "Ta", "Ta", "Ta", "Ta", "Ta", "Ta", "Ta", "B", "B", "B", "B", "B", "B", "B", "B", "B", "B", "B", "B", "Ta", "Ta", "Ta", "Ta", "Ta", "Ta", "Ta", "Ta", "Ta", "Ta", "Ta", "Ta", "B", "B", "B", "B", "B", "B", "B", "B", "B", "B", "B", "B", "Ta", "Ta", "Ta", "Ta", "Ta", "Ta", "Ta", "Ta", "Ta", "Ta", "Ta", "Ta", "B", "B", "B", "B", "B", "B", "B", "B", "B", "B", "B", "B", "Ta", "Ta", "Ta", "Ta", "Ta", "Ta"], "cartesian_positions_angstrom": [[-10.533, 11.578, -14.433], [1.632, 4.536, -14.438], [-7.328, 10.936, -14.424], [-1.568, 5.184, -14.413], [-4.109, 10.308, -14.394], [-4.757, 5.819, -14.392], [-7.061, 13.143, -13.541], [-1.274, 7.416, -13.518], [1.241, 2.261, -13.551], [-7.702, 8.671, -13.508], [-4.46, 8.023, -13.486], [-1.934, 2.9, -13.511], [0.254, 6.044, -13.159], [-8.72, 12.448, -13.156], [-0.406, 1.542, -13.163], [-2.938, 6.695, -13.124], [-5.513, 11.8, -13.136], [-6.126, 7.322, -13.096], [3.058, 3.123, -12.34], [-5.872, 9.544, -12.301], [-9.117, 10.156, -12.288], [-3.3, 4.391, -12.253], [-0.13, 3.733, -12.241], [-2.648, 8.881, -12.162], [-1.362, 6.294, -11.448], [-7.184, 12.032, -11.424], [-10.353, 12.674, -11.456], [-3.943, 11.436, -11.374], [-4.521, 6.9, -11.368], [1.779, 5.598, -11.427], [-4.369, 9.115, -10.074], [-7.172, 14.292, -10.163], [-7.23, 9.799, -10.055], [1.964, 3.297, -10.011], [-1.001, 8.422, -9.873], [-0.24, 2.475, -9.75], [-0.202, 4.849, -9.712], [-5.512, 12.66, -9.514], [-6.244, 6.53, -9.475], [-8.983, 11.487, -9.517], [-2.585, 5.612, -9.183], [1.709, 5.596, -8.574], [-5.777, 9.567, -8.284], [-1.987, 7.516, -7.721], [-2.065, 3.857, -7.508], [1.988, 3.286, -7.471], [-5.719, 11.657, -7.37], [-5.854, 7.505, -7.342], [-9.51, 12.256, -7.35], [-7.708, 7.696, -6.021], [-7.677, 11.582, -6.086], [-3.972, 3.829, -6.152], [-3.818, 7.686, -6.18], [-11.481, 11.532, -6.172], [-0.022, 3.814, -6.184], [-7.693, 9.616, -4.76], [-7.693, 13.462, -4.76], [-3.846, 5.77, -4.76], [-3.846, 9.616, -4.76], [0.0, 1.923, -4.76], [0.0, 5.77, -4.76], [-5.77, 5.77, -3.4], [-5.77, 9.616, -3.4], [-1.923, 1.923, -3.4], [-1.923, 5.77, -3.4], [-9.616, 9.616, -3.4], [-9.616, 13.462, -3.4], [-5.77, 7.693, -2.04], [-5.77, 11.539, -2.04], [-1.923, 3.846, -2.04], [-1.923, 7.693, -2.04], [-9.616, 11.539, -2.04], [1.923, 3.846, -2.04], [-3.846, 3.846, -0.68], [-3.846, 7.693, -0.68], [-11.539, 11.539, -0.68], [0.0, 3.846, -0.68], [-7.693, 7.693, -0.68], [-7.693, 11.539, -0.68], [-3.846, 5.77, 0.68], [-3.846, 9.616, 0.68], [0.0, 1.923, 0.68], [0.0, 5.77, 0.68], [-7.693, 9.616, 0.68], [-7.693, 13.462, 0.68], [-1.923, 1.923, 2.04], [-1.923, 5.77, 2.04], [-9.616, 9.616, 2.04], [-9.616, 13.462, 2.04], [-5.77, 5.77, 2.04], [-5.77, 9.616, 2.04], [-1.923, 3.846, 3.4], [-1.923, 7.693, 3.4], [-9.616, 11.539, 3.4], [1.923, 3.846, 3.4], [-5.77, 7.693, 3.4], [-5.77, 11.539, 3.4], [-11.539, 11.539, 4.76], [0.0, 3.846, 4.76], [-7.693, 7.693, 4.76], [-7.693, 11.539, 4.76], [-3.846, 3.846, 4.76], [-3.846, 7.693, 4.76], [-0.015, 1.962, 6.14], [-0.02, 5.756, 6.24], [-7.73, 9.61, 6.008], [-7.654, 13.481, 6.014], [-3.802, 5.76, 6.201], [-3.788, 9.593, 6.155], [-5.849, 9.578, 7.326], [-9.607, 9.679, 7.405], [2.001, 2.088, 7.336], [-5.681, 5.814, 7.615], [-1.923, 2.042, 7.612], [-1.942, 5.49, 7.707], [-6.027, 11.493, 8.705], [-9.351, 11.734, 8.706], [-6.597, 7.77, 8.807], [2.685, 3.894, 8.797], [-3.345, 7.242, 8.789], [-2.084, 3.669, 9.356], [-1.264, 8.197, 9.372], [0.676, 2.914, 9.491], [-4.662, 9.015, 9.468], [-7.184, 13.848, 9.552], [-8.118, 9.515, 9.556], [1.334, 5.222, 10.642], [-1.924, 5.944, 10.584], [-5.095, 6.583, 10.652], [0.642, 0.746, 10.767], [-7.676, 11.684, 10.746], [-4.444, 11.089, 10.78], [-3.112, 8.423, 11.508], [-3.778, 3.921, 11.496], [2.57, 2.67, 11.557], [-0.637, 3.314, 11.606], [-6.342, 9.084, 11.591], [-9.577, 9.726, 11.681], [-0.333, 5.523, 12.362], [-3.502, 6.14, 12.379], [-1.011, 1.035, 12.433], [-6.698, 6.783, 12.442], [-9.321, 11.938, 12.466], [-6.096, 11.291, 12.467], [1.192, 4.178, 12.808], [-2.007, 4.85, 12.765], [-5.172, 5.456, 12.779], [-4.514, 9.913, 12.848], [-10.988, 11.212, 12.873], [-7.731, 10.565, 12.873], [-1.701, 7.026, 13.682], [-4.894, 7.656, 13.699], [-2.372, 2.537, 13.697], [0.822, 1.893, 13.726], [-8.107, 8.292, 13.75], [-7.502, 12.787, 13.751], [-0.434, 4.423, 14.577], [2.765, 3.778, 14.596], [-3.617, 5.054, 14.572], [-6.17, 10.178, 14.618], [-2.955, 9.531, 14.586], [-9.4, 10.83, 14.62], [-0.803, 2.14, 15.491], [-9.146, 13.047, 15.501], [-0.143, 6.624, 15.482], [-6.531, 7.893, 15.496], [-3.325, 7.253, 15.48], [-5.921, 12.396, 15.503], [0.738, 0.792, 15.885], [-7.569, 11.674, 15.894], [1.379, 5.285, 15.867], [-4.997, 6.554, 15.864], [-1.812, 5.928, 15.858], [-4.348, 11.026, 15.885], [-7.32, 13.897, 16.772], [-7.945, 9.402, 16.771], [1.013, 3.007, 16.771], [-1.521, 8.126, 16.765], [-2.175, 3.645, 16.768], [-4.724, 8.761, 16.767], [-0.237, 5.517, 17.646], [-0.889, 1.033, 17.648], [-3.431, 6.156, 17.643], [-6.006, 11.287, 17.646], [-6.635, 6.791, 17.641], [-9.223, 11.933, 17.644], [-0.603, 3.24, 18.552], [-8.952, 14.15, 18.543], [-3.8, 3.877, 18.546], [-6.376, 9.009, 18.529], [-3.158, 8.363, 18.535], [-9.595, 9.661, 18.53], [0.922, 1.909, 18.925], [-7.408, 12.798, 18.916], [-2.271, 2.541, 18.928], [-4.825, 7.657, 18.913], [-1.619, 7.017, 18.923], [-8.034, 8.298, 18.915], [-10.978, 11.161, 19.815], [-7.78, 10.512, 19.807], [1.212, 4.114, 19.84], [-5.194, 5.376, 19.815], [-1.983, 4.738, 19.837], [-4.562, 9.866, 19.804]]}}, {"contact_face": "(110)", "contact_strains_percent": [4.6, -3.4], "area_angstrom2": 74.0, "formula": "B40Si85Ta51", "electron_barrier_eV": 0.56, "hole_barrier_eV": 0.56, "interface_energy_J_per_m2": 1.93, "rough_electron_barriers_at_the_semiconductors_upper_and_lower_faces_from_the_field_in_its_middle_eV": [0.69, 0.43], "k_mesh": [6, 2, 1], "largest_force_eV_per_angstrom": 0.088, "relaxation_settled": true, "thickest_mixed_layer_angstrom": 0.4, "contact_atoms": 91, "contact_atoms_over_3.6_angstrom_from_the_semiconductors": 68, "structure_from_the_learned_potential": {"lattice_angstrom": [[3.846, 3.846, 0.0], [-11.539, 7.693, 0.0], [-1.288, -1.502, 37.219]], "species": ["Ta", "Ta", "Ta", "Ta", "Ta", "B", "B", "B", "B", "B", "B", "B", "B", "B", "B", "Ta", "Ta", "Ta", "Ta", "Ta", "Ta", "Ta", "Ta", "Ta", "Ta", "Si", "Si", "Si", "Si", "Si", "Si", "Si", "Si", "Si", "Si", "Si", "Si", "Si", "Si", "Si", "Si", "Si", "Si", "Si", "Si", "Si", "Si", "Si", "Si", "Si", "Si", "Si", "Si", "Si", "Si", "Si", "Si", "Si", "Si", "Si", "Si", "Si", "Si", "Si", "Si", "Si", "Si", "Si", "Si", "Si", "Si", "Si", "Si", "Si", "Si", "Si", "Si", "Si", "Si", "Si", "Si", "Si", "Si", "Si", "Si", "Si", "Si", "Si", "Si", "Si", "Si", "Si", "Si", "Si", "Si", "Si", "Si", "Si", "Si", "Si", "Si", "Si", "Si", "Si", "Si", "Si", "Si", "Ta", "Si", "Si", "Si", "Ta", "Ta", "Ta", "Ta", "Ta", "Ta", "Ta", "Ta", "Ta", "Ta", "B", "B", "B", "B", "B", "B", "B", "B", "B", "B", "Ta", "Ta", "Ta", "Ta", "Ta", "Ta", "Ta", "Ta", "Ta", "Ta", "B", "B", "B", "B", "B", "B", "B", "B", "B", "B", "Ta", "Ta", "Ta", "Ta", "Ta", "Ta", "Ta", "Ta", "Ta", "Ta", "B", "B", "B", "B", "B", "B", "B", "B", "B", "B", "Ta", "Ta", "Ta", "Ta", "Ta"], "cartesian_positions_angstrom": [[-0.386, 4.666, -15.617], [2.678, 3.894, -15.598], [-3.475, 5.444, -15.585], [-9.634, 6.97, -15.571], [-6.563, 6.207, -15.548], [-3.864, 3.065, -14.732], [-0.778, 2.28, -14.71], [-9.269, 9.202, -14.684], [-6.182, 8.46, -14.67], [-3.104, 7.692, -14.66], [-2.453, 1.677, -14.347], [-1.703, 6.298, -14.322], [-7.881, 7.856, -14.302], [-4.771, 7.048, -14.287], [0.598, 0.913, -14.299], [-2.073, 3.913, -13.49], [-7.516, 10.085, -13.467], [-5.15, 4.657, -13.435], [0.984, 3.141, -13.436], [-4.433, 9.289, -13.311], [-0.163, 5.805, -12.66], [-6.365, 7.356, -12.58], [-0.962, 1.21, -12.582], [-3.262, 6.582, -12.537], [-9.444, 8.1, -12.548], [-3.388, 4.076, -11.31], [-0.689, 3.663, -11.293], [2.553, 2.751, -11.274], [-6.483, 9.66, -11.205], [-6.34, 5.093, -11.193], [-4.637, 7.965, -10.795], [-8.092, 6.78, -10.746], [-0.23, 1.665, -10.146], [-0.003, 5.765, -10.097], [-3.575, 5.909, -9.923], [1.824, 2.015, -9.082], [-5.615, 9.655, -8.998], [-5.637, 5.647, -8.896], [-2.0, 1.86, -8.698], [-1.752, 5.81, -8.598], [-9.607, 7.758, -7.638], [-5.79, 7.688, -7.622], [1.878, 3.763, -7.46], [-1.909, 3.813, -7.402], [-5.729, 3.895, -7.359], [3.861, 3.84, -6.174], [-3.89, 7.698, -6.143], [-7.702, 7.71, -6.192], [0.004, 3.822, -6.075], [-3.814, 3.862, -6.054], [0.0, 1.923, -4.76], [-7.693, 5.77, -4.76], [-7.693, 9.616, -4.76], [0.0, 5.77, -4.76], [-3.846, 5.77, -4.76], [-5.77, 9.616, -3.4], [-1.923, 5.77, -3.4], [-5.77, 5.77, -3.4], [1.923, 1.923, -3.4], [-1.923, 1.923, -3.4], [-9.616, 7.693, -2.04], [-1.923, 7.693, -2.04], [-5.77, 7.693, -2.04], [1.923, 3.846, -2.04], [-1.923, 3.846, -2.04], [-3.846, 7.693, -0.68], [0.0, 3.846, -0.68], [-3.846, 3.846, -0.68], [-7.693, 7.693, -0.68], [3.846, 3.846, -0.68], [-7.693, 5.77, 0.68], [0.0, 5.77, 0.68], [-3.846, 5.77, 0.68], [-7.693, 9.616, 0.68], [0.0, 1.923, 0.68], [-1.923, 5.77, 2.04], [1.923, 1.923, 2.04], [-1.923, 1.923, 2.04], [-5.77, 5.77, 2.04], [-5.77, 9.616, 2.04], [-1.923, 7.693, 3.4], [1.923, 3.846, 3.4], [-1.923, 3.846, 3.4], [-5.77, 7.693, 3.4], [-9.616, 7.693, 3.4], [0.0, 3.846, 4.76], [-7.693, 7.693, 4.76], [3.846, 3.846, 4.76], [-3.846, 3.846, 4.76], [-3.846, 7.693, 4.76], [-0.008, 5.834, 6.143], [-7.738, 9.568, 6.151], [-0.07, 1.935, 6.072], [-3.786, 5.776, 6.175], [-7.652, 5.734, 6.144], [-1.848, 6.522, 7.44], [-5.712, 5.229, 7.483], [-5.775, 9.404, 7.451], [-9.76, 9.522, 7.423], [-1.927, 2.06, 7.489], [1.772, 3.838, 8.474], [-5.535, 7.372, 8.707], [-10.37, 8.513, 9.505], [-1.459, 5.725, 9.663], [-1.88, 3.129, 9.653], [-3.735, 8.458, 9.866], [-7.548, 7.109, 9.885], [-6.023, 9.925, 9.97], [0.258, 4.035, 10.229], [-3.569, 4.774, 10.287], [3.134, 3.272, 10.309], [-0.36, 1.779, 11.55], [-8.77, 8.619, 11.575], [-5.696, 7.724, 11.608], [-3.497, 2.454, 11.6], [-2.686, 6.993, 11.644], [-7.693, 5.862, 12.386], [-1.568, 4.353, 12.483], [1.561, 3.612, 12.483], [-6.917, 10.499, 12.539], [-4.639, 5.086, 12.574], [1.157, 1.217, 13.294], [-1.933, 1.972, 13.324], [-7.294, 8.087, 13.347], [-1.171, 6.556, 13.379], [-4.232, 7.306, 13.393], [-8.973, 7.5, 13.698], [-0.525, 0.634, 13.695], [0.22, 5.196, 13.719], [-5.937, 6.712, 13.748], [-2.856, 5.94, 13.761], [-0.152, 2.831, 14.606], [-5.531, 8.965, 14.618], [-3.237, 3.577, 14.622], [-8.611, 9.739, 14.617], [-6.325, 4.343, 14.645], [1.752, 4.721, 15.496], [-10.555, 7.803, 15.495], [-1.335, 5.478, 15.526], [-4.419, 6.244, 15.543], [-7.49, 7.013, 15.509], [1.361, 2.333, 16.404], [-7.1, 9.244, 16.414], [-1.718, 3.098, 16.411], [-4.803, 3.861, 16.429], [-4.035, 8.479, 16.432], [-8.786, 8.656, 16.783], [-5.721, 7.887, 16.794], [-0.324, 1.736, 16.775], [-3.407, 2.498, 16.79], [-2.642, 7.112, 16.805], [-9.18, 6.274, 17.688], [-6.111, 5.504, 17.699], [3.134, 3.197, 17.673], [0.056, 3.967, 17.673], [-3.029, 4.735, 17.687], [-1.888, 2.013, 18.562], [1.187, 1.241, 18.561], [-1.127, 6.63, 18.578], [-4.21, 7.397, 18.588], [-7.281, 8.165, 18.577], [1.57, 3.471, 19.456], [-6.897, 10.393, 19.472], [-1.514, 4.251, 19.456], [-4.598, 5.02, 19.478], [-7.67, 5.781, 19.489], [-8.582, 9.803, 19.837], [-5.51, 9.032, 19.854], [-0.115, 2.877, 19.822], [-3.199, 3.654, 19.835], [-6.285, 4.426, 19.856], [-8.977, 7.418, 20.75], [-5.904, 6.657, 20.776], [-0.508, 0.492, 20.733], [0.264, 5.112, 20.719], [-2.827, 5.888, 20.744]]}, "structure_relaxed_in_r2scan": {"lattice_angstrom": [[3.846, 3.846, 0.0], [-11.539, 7.693, 0.0], [-1.268, -1.509, 37.245]], "species": ["Ta", "Ta", "Ta", "Ta", "Ta", "B", "B", "B", "B", "B", "B", "B", "B", "B", "B", "Ta", "Ta", "Ta", "Ta", "Ta", "Ta", "Ta", "Ta", "Ta", "Ta", "Si", "Si", "Si", "Si", "Si", "Si", "Si", "Si", "Si", "Si", "Si", "Si", "Si", "Si", "Si", "Si", "Si", "Si", "Si", "Si", "Si", "Si", "Si", "Si", "Si", "Si", "Si", "Si", "Si", "Si", "Si", "Si", "Si", "Si", "Si", "Si", "Si", "Si", "Si", "Si", "Si", "Si", "Si", "Si", "Si", "Si", "Si", "Si", "Si", "Si", "Si", "Si", "Si", "Si", "Si", "Si", "Si", "Si", "Si", "Si", "Si", "Si", "Si", "Si", "Si", "Si", "Si", "Si", "Si", "Si", "Si", "Si", "Si", "Si", "Si", "Si", "Si", "Si", "Si", "Si", "Si", "Si", "Ta", "Si", "Si", "Si", "Ta", "Ta", "Ta", "Ta", "Ta", "Ta", "Ta", "Ta", "Ta", "Ta", "B", "B", "B", "B", "B", "B", "B", "B", "B", "B", "Ta", "Ta", "Ta", "Ta", "Ta", "Ta", "Ta", "Ta", "Ta", "Ta", "B", "B", "B", "B", "B", "B", "B", "B", "B", "B", "Ta", "Ta", "Ta", "Ta", "Ta", "Ta", "Ta", "Ta", "Ta", "Ta", "B", "B", "B", "B", "B", "B", "B", "B", "B", "B", "Ta", "Ta", "Ta", "Ta", "Ta"], "cartesian_positions_angstrom": [[-0.386, 4.684, -15.623], [2.681, 3.914, -15.611], [-3.482, 5.456, -15.593], [-9.635, 6.984, -15.584], [-6.574, 6.216, -15.568], [-3.881, 3.089, -14.74], [-0.782, 2.296, -14.716], [-9.264, 9.204, -14.7], [-6.193, 8.473, -14.685], [-3.132, 7.709, -14.671], [-2.441, 1.689, -14.344], [-1.699, 6.305, -14.323], [-7.874, 7.886, -14.32], [-4.772, 7.052, -14.302], [0.6, 0.937, -14.318], [-2.075, 3.922, -13.501], [-7.503, 10.115, -13.491], [-5.181, 4.686, -13.458], [1.01, 3.162, -13.498], [-4.439, 9.312, -13.296], [-0.161, 5.802, -12.665], [-6.367, 7.377, -12.576], [-0.944, 1.229, -12.552], [-3.272, 6.588, -12.544], [-9.439, 8.136, -12.558], [-3.548, 4.104, -11.392], [-0.508, 3.63, -11.374], [2.536, 2.777, -11.312], [-6.456, 9.709, -11.236], [-6.341, 5.117, -11.184], [-4.623, 7.962, -10.792], [-8.114, 6.824, -10.736], [-0.188, 1.716, -10.086], [0.019, 5.732, -10.088], [-3.609, 5.826, -9.91], [1.887, 2.0, -9.069], [-5.688, 9.64, -8.996], [-5.676, 5.65, -8.894], [-1.985, 1.877, -8.676], [-1.759, 5.776, -8.618], [-9.59, 7.743, -7.622], [-5.812, 7.675, -7.609], [1.907, 3.764, -7.453], [-1.913, 3.812, -7.371], [-5.744, 3.874, -7.377], [3.878, 3.85, -6.165], [-3.898, 7.691, -6.149], [-7.704, 7.705, -6.175], [0.018, 3.819, -6.073], [-3.834, 3.86, -6.054], [0.0, 1.923, -4.76], [-7.693, 5.77, -4.76], [-7.693, 9.616, -4.76], [0.0, 5.77, -4.76], [-3.846, 5.77, -4.76], [-5.77, 9.616, -3.4], [-1.923, 5.77, -3.4], [-5.77, 5.77, -3.4], [1.923, 1.923, -3.4], [-1.923, 1.923, -3.4], [-9.616, 7.693, -2.04], [-1.923, 7.693, -2.04], [-5.77, 7.693, -2.04], [1.923, 3.846, -2.04], [-1.923, 3.846, -2.04], [-3.846, 7.693, -0.68], [0.0, 3.846, -0.68], [-3.846, 3.846, -0.68], [-7.693, 7.693, -0.68], [3.846, 3.846, -0.68], [-7.693, 5.77, 0.68], [0.0, 5.77, 0.68], [-3.846, 5.77, 0.68], [-7.693, 9.616, 0.68], [0.0, 1.923, 0.68], [-1.923, 5.77, 2.04], [1.923, 1.923, 2.04], [-1.923, 1.923, 2.04], [-5.77, 5.77, 2.04], [-5.77, 9.616, 2.04], [-1.923, 7.693, 3.4], [1.923, 3.846, 3.4], [-1.923, 3.846, 3.4], [-5.77, 7.693, 3.4], [-9.616, 7.693, 3.4], [0.0, 3.846, 4.76], [-7.693, 7.693, 4.76], [3.846, 3.846, 4.76], [-3.846, 3.846, 4.76], [-3.846, 7.693, 4.76], [-0.016, 5.815, 6.12], [-7.731, 9.58, 6.147], [-0.064, 1.936, 6.063], [-3.839, 5.758, 6.178], [-7.658, 5.731, 6.154], [-1.87, 6.476, 7.396], [-5.755, 5.152, 7.527], [-5.785, 9.45, 7.458], [-9.759, 9.538, 7.42], [-1.929, 2.085, 7.456], [1.751, 3.87, 8.442], [-5.5, 7.411, 8.719], [-10.41, 8.56, 9.5], [-1.47, 5.771, 9.641], [-1.882, 3.12, 9.628], [-3.683, 8.502, 9.836], [-7.485, 7.17, 9.908], [-5.988, 9.978, 9.993], [0.262, 4.065, 10.197], [-3.497, 4.796, 10.401], [3.144, 3.3, 10.258], [-0.368, 1.803, 11.527], [-8.748, 8.658, 11.552], [-5.679, 7.782, 11.611], [-3.495, 2.469, 11.579], [-2.664, 7.016, 11.644], [-7.682, 5.887, 12.388], [-1.55, 4.371, 12.516], [1.561, 3.634, 12.485], [-6.916, 10.549, 12.528], [-4.636, 5.105, 12.617], [1.156, 1.264, 13.29], [-1.935, 1.992, 13.326], [-7.289, 8.108, 13.346], [-1.165, 6.579, 13.378], [-4.228, 7.326, 13.395], [-8.952, 7.528, 13.698], [-0.514, 0.67, 13.692], [0.245, 5.229, 13.73], [-5.92, 6.746, 13.748], [-2.838, 5.97, 13.771], [-0.147, 2.862, 14.608], [-5.525, 8.998, 14.621], [-3.226, 3.606, 14.625], [-8.604, 9.778, 14.609], [-6.318, 4.372, 14.65], [1.767, 4.746, 15.5], [-10.542, 7.828, 15.494], [-1.319, 5.504, 15.537], [-4.41, 6.269, 15.55], [-7.478, 7.04, 15.509], [1.364, 2.364, 16.404], [-7.099, 9.274, 16.412], [-1.716, 3.127, 16.418], [-4.801, 3.888, 16.438], [-4.036, 8.508, 16.435], [-8.765, 8.674, 16.782], [-5.701, 7.903, 16.797], [-0.3, 1.751, 16.779], [-3.383, 2.512, 16.799], [-2.622, 7.123, 16.811], [-9.175, 6.298, 17.697], [-6.106, 5.52, 17.708], [3.145, 3.221, 17.68], [0.066, 3.991, 17.688], [-3.022, 4.758, 17.699], [-1.871, 2.031, 18.571], [1.205, 1.258, 18.566], [-1.114, 6.647, 18.59], [-4.194, 7.41, 18.591], [-7.265, 8.175, 18.579], [1.578, 3.5, 19.466], [-6.892, 10.415, 19.479], [-1.512, 4.282, 19.47], [-4.598, 5.044, 19.491], [-7.669, 5.803, 19.495], [-8.555, 9.813, 19.843], [-5.494, 9.045, 19.86], [-0.088, 2.889, 19.837], [-3.175, 3.664, 19.85], [-6.268, 4.432, 19.872], [-8.962, 7.432, 20.754], [-5.898, 6.669, 20.778], [-0.492, 0.507, 20.736], [0.277, 5.127, 20.735], [-2.82, 5.906, 20.756]]}}, {"contact_face": "(021)", "contact_strains_percent": [5.0, -3.9], "area_angstrom2": 88.8, "formula": "B51Si113Ta60", "electron_barrier_eV": 0.55, "hole_barrier_eV": 0.57, "interface_energy_J_per_m2": 2.06, "k_mesh": [6, 2, 1], "largest_force_eV_per_angstrom": 0.105, "relaxation_settled": true, "thickest_mixed_layer_angstrom": 0.0, "contact_atoms": 111, "contact_atoms_over_3.6_angstrom_from_the_semiconductors": 75, "structure_from_the_learned_potential": {"lattice_angstrom": [[3.846, 3.846, 0.0], [-11.539, 11.539, 0.0], [-5.022, 4.252, 39.466]], "species": ["Ta", "Ta", "Ta", "Ta", "Ta", "Ta", "Ta", "Ta", "Ta", "Ta", "B", "B", "B", "B", "B", "B", "B", "B", "B", "B", "Ta", "Ta", "Ta", "Ta", "Ta", "Ta", "Ta", "Ta", "Ta", "Ta", "B", "Si", "Si", "Si", "Si", "Si", "Si", "Si", "Si", "Si", "Si", "Si", "Si", "Si", "Si", "Si", "Si", "Si", "Si", "Si", "Si", "Si", "Si", "Si", "Si", "Si", "Si", "Si", "Si", "Si", "Si", "Si", "Si", "Si", "Si", "Si", "Si", "Si", "Si", "Si", "Si", "Si", "Si", "Si", "Si", "Si", "Si", "Si", "Si", "Si", "Si", "Si", "Si", "Si", "Si", "Si", "Si", "Si", "Si", "Si", "Si", "Si", "Si", "Si", "Si", "Si", "Si", "Si", "Si", "Si", "Si", "Si", "Si", "Si", "Si", "Si", "Si", "Si", "Si", "Si", "Si", "Si", "Si", "Si", "Si", "Si", "Si", "Si", "Si", "Si", "Si", "Si", "Si", "Si", "Si", "Si", "Si", "Si", "Si", "Si", "Si", "Si", "Si", "Si", "Si", "Si", "Si", "Si", "Si", "Si", "Si", "Si", "Si", "Si", "Ta", "Ta", "Ta", "Ta", "Ta", "Ta", "Ta", "Ta", "Ta", "Ta", "B", "B", "B", "B", "B", "B", "B", "B", "B", "B", "Ta", "Ta", "Ta", "Ta", "Ta", "Ta", "Ta", "Ta", "Ta", "Ta", "B", "B", "B", "B", "B", "B", "B", "B", "B", "B", "Ta", "Ta", "Ta", "Ta", "Ta", "Ta", "Ta", "Ta", "Ta", "Ta", "B", "B", "B", "B", "B", "B", "B", "B", "B", "B", "Ta", "Ta", "Ta", "Ta", "Ta", "Ta", "Ta", "Ta", "Ta", "Ta", "B", "B", "B", "B", "B", "B", "B", "B", "B", "B"], "cartesian_positions_angstrom": [[-3.358, 4.999, -16.849], [-0.285, 3.456, -16.836], [-6.436, 6.539, -16.81], [-8.731, 13.44, -16.764], [-5.654, 11.908, -16.756], [0.981, 6.012, -16.641], [-2.083, 7.546, -16.641], [0.239, 0.608, -16.575], [-5.158, 9.089, -16.563], [-8.227, 10.607, -16.541], [-4.263, 7.016, -15.799], [1.866, 3.921, -15.786], [-1.215, 5.474, -15.793], [-7.318, 8.526, -15.701], [-6.57, 13.91, -15.67], [-5.047, 5.446, -15.235], [-1.992, 3.944, -15.214], [1.092, 2.38, -15.168], [-4.241, 10.828, -15.144], [-7.354, 12.373, -15.114], [-1.167, 1.898, -14.36], [-0.314, 7.251, -14.296], [-3.33, 8.768, -14.244], [-9.524, 11.825, -14.113], [-6.485, 10.351, -14.109], [-2.917, 5.948, -14.142], [0.172, 4.408, -14.124], [-8.316, 14.443, -14.055], [-5.117, 12.764, -14.002], [-5.859, 7.425, -14.001], [-5.063, 5.366, -13.486], [0.974, 2.264, -12.95], [-2.0, 3.838, -12.866], [-4.325, 10.544, -12.602], [-7.284, 12.54, -12.585], [-1.939, 7.585, -12.373], [2.048, 4.434, -12.25], [-6.984, 8.665, -12.072], [-8.466, 10.608, -12.068], [-4.261, 7.564, -11.813], [-11.024, 11.483, -11.746], [-0.066, 4.053, -11.355], [0.087, 7.606, -11.302], [-4.023, 9.54, -10.406], [-7.499, 13.44, -10.328], [0.073, 1.908, -10.322], [-3.91, 5.813, -10.227], [-7.688, 9.628, -10.077], [-0.008, 5.806, -9.881], [-2.066, 9.634, -8.98], [-9.5, 13.454, -8.987], [-5.745, 9.7, -8.834], [-5.764, 13.353, -8.8], [-1.806, 1.897, -8.787], [-2.037, 5.832, -8.753], [-9.573, 11.533, -7.556], [-5.82, 7.701, -7.56], [1.992, 3.787, -7.499], [-1.991, 7.778, -7.476], [-1.918, 3.854, -7.455], [-5.755, 11.522, -7.386], [-7.665, 7.696, -6.1], [-7.708, 11.534, -6.111], [-3.874, 3.851, -6.13], [-3.907, 7.699, -6.135], [-11.486, 11.532, -6.138], [0.036, 3.848, -6.133], [-7.693, 9.616, -4.76], [-7.693, 13.462, -4.76], [-3.846, 5.77, -4.76], [-3.846, 9.616, -4.76], [0.0, 1.923, -4.76], [0.0, 5.77, -4.76], [-5.77, 5.77, -3.4], [-5.77, 9.616, -3.4], [-1.923, 1.923, -3.4], [-1.923, 5.77, -3.4], [-9.616, 9.616, -3.4], [-9.616, 13.462, -3.4], [-5.77, 7.693, -2.04], [-5.77, 11.539, -2.04], [-1.923, 3.846, -2.04], [-1.923, 7.693, -2.04], [-9.616, 11.539, -2.04], [1.923, 3.846, -2.04], [-3.846, 3.846, -0.68], [-3.846, 7.693, -0.68], [-11.539, 11.539, -0.68], [0.0, 3.846, -0.68], [-7.693, 7.693, -0.68], [-7.693, 11.539, -0.68], [-3.846, 5.77, 0.68], [-3.846, 9.616, 0.68], [0.0, 1.923, 0.68], [0.0, 5.77, 0.68], [-7.693, 9.616, 0.68], [-7.693, 13.462, 0.68], [-1.923, 1.923, 2.04], [-1.923, 5.77, 2.04], [-9.616, 9.616, 2.04], [-9.616, 13.462, 2.04], [-5.77, 5.77, 2.04], [-5.77, 9.616, 2.04], [-1.923, 3.846, 3.4], [-1.923, 7.693, 3.4], [-9.616, 11.539, 3.4], [1.923, 3.846, 3.4], [-5.77, 7.693, 3.4], [-5.77, 11.539, 3.4], [-11.539, 11.539, 4.76], [0.0, 3.846, 4.76], [-7.693, 7.693, 4.76], [-7.693, 11.539, 4.76], [-3.846, 3.846, 4.76], [-3.846, 7.693, 4.76], [0.101, 1.918, 6.152], [0.098, 5.766, 6.096], [-7.794, 9.614, 6.105], [-7.718, 13.476, 6.118], [-3.901, 5.76, 6.11], [-3.88, 9.622, 6.172], [-1.894, 5.711, 7.304], [-5.905, 9.602, 7.444], [-1.806, 1.918, 7.494], [-5.864, 13.466, 7.521], [-5.789, 5.809, 7.582], [-9.525, 13.467, 7.615], [-1.935, 7.547, 8.655], [-1.799, 3.919, 8.777], [-5.973, 11.5, 8.842], [-6.014, 7.778, 8.951], [2.164, 3.92, 8.994], [-9.498, 11.482, 8.993], [0.028, 7.402, 9.849], [-4.158, 11.325, 10.312], [-7.736, 10.531, 10.393], [0.254, 0.364, 10.455], [-4.692, 8.934, 10.553], [-3.11, 7.149, 10.628], [1.251, 5.508, 10.672], [-1.31, 4.024, 11.145], [1.56, 2.535, 11.205], [-6.75, 12.534, 11.235], [-4.513, 5.368, 11.284], [-9.033, 11.811, 12.41], [-5.868, 10.28, 12.457], [-0.632, 1.821, 12.492], [0.262, 7.158, 12.538], [-2.853, 8.772, 12.579], [-8.448, 8.944, 12.569], [-7.8, 14.359, 12.671], [-5.425, 7.439, 12.695], [-2.334, 5.881, 12.753], [0.648, 4.334, 12.817], [-6.851, 12.296, 13.517], [1.575, 2.262, 13.539], [-4.511, 5.374, 13.596], [-1.501, 3.805, 13.649], [-3.752, 10.758, 13.608], [-7.624, 10.752, 14.107], [-10.717, 12.275, 14.15], [-1.462, 7.67, 14.198], [-4.543, 9.213, 14.196], [-2.252, 2.275, 14.246], [-9.817, 10.198, 14.973], [-6.735, 8.676, 15.0], [2.487, 4.034, 15.035], [-3.658, 7.134, 15.048], [-0.602, 5.591, 15.078], [-8.551, 12.743, 15.192], [-5.473, 11.23, 15.194], [-0.085, 2.73, 15.258], [-2.376, 9.681, 15.251], [-3.17, 4.293, 15.272], [-1.507, 7.603, 16.112], [1.567, 6.052, 16.122], [-4.584, 9.145, 16.085], [-7.665, 10.68, 16.044], [-10.736, 12.198, 16.068], [-2.276, 6.064, 16.765], [0.801, 4.517, 16.763], [-5.351, 7.608, 16.734], [-8.431, 9.144, 16.7], [-7.658, 14.516, 16.717], [-4.462, 5.526, 17.604], [-1.389, 3.983, 17.615], [-3.698, 10.917, 17.57], [-6.777, 12.45, 17.554], [1.688, 2.442, 17.584], [-0.112, 6.535, 17.806], [-0.88, 1.146, 17.784], [-3.191, 8.078, 17.787], [-6.274, 9.62, 17.75], [-9.346, 11.152, 17.747], [-2.303, 5.997, 18.649], [0.772, 4.456, 18.645], [-5.385, 7.539, 18.619], [-8.466, 9.08, 18.596], [-7.694, 14.46, 18.611], [-3.07, 4.459, 19.303], [0.003, 2.924, 19.296], [-2.304, 9.846, 19.275], [-5.387, 11.39, 19.248], [-8.463, 12.929, 19.262], [-1.411, 7.764, 20.144], [-2.186, 2.384, 20.156], [-4.499, 9.309, 20.104], [-7.581, 10.854, 20.094], [-10.657, 12.392, 20.126], [-0.909, 4.93, 20.346], [2.162, 3.4, 20.324], [-3.988, 6.467, 20.323], [-7.073, 8.014, 20.284], [-6.306, 13.405, 20.288], [-3.1, 4.391, 21.201], [-0.028, 2.86, 21.195], [-2.336, 9.779, 21.154], [-5.422, 11.326, 21.128], [-8.5, 12.869, 21.15], [-0.019, 6.701, 21.855], [-0.794, 1.329, 21.839], [-3.104, 8.241, 21.804], [-6.19, 9.791, 21.776], [-9.266, 11.339, 21.791]]}, "structure_relaxed_in_r2scan": {"lattice_angstrom": [[3.846, 3.846, 0.0], [-11.539, 11.539, 0.0], [-5.006, 4.307, 39.464]], "species": ["Ta", "Ta", "Ta", "Ta", "Ta", "Ta", "Ta", "Ta", "Ta", "Ta", "B", "B", "B", "B", "B", "B", "B", "B", "B", "B", "Ta", "Ta", "Ta", "Ta", "Ta", "Ta", "Ta", "Ta", "Ta", "Ta", "B", "Si", "Si", "Si", "Si", "Si", "Si", "Si", "Si", "Si", "Si", "Si", "Si", "Si", "Si", "Si", "Si", "Si", "Si", "Si", "Si", "Si", "Si", "Si", "Si", "Si", "Si", "Si", "Si", "Si", "Si", "Si", "Si", "Si", "Si", "Si", "Si", "Si", "Si", "Si", "Si", "Si", "Si", "Si", "Si", "Si", "Si", "Si", "Si", "Si", "Si", "Si", "Si", "Si", "Si", "Si", "Si", "Si", "Si", "Si", "Si", "Si", "Si", "Si", "Si", "Si", "Si", "Si", "Si", "Si", "Si", "Si", "Si", "Si", "Si", "Si", "Si", "Si", "Si", "Si", "Si", "Si", "Si", "Si", "Si", "Si", "Si", "Si", "Si", "Si", "Si", "Si", "Si", "Si", "Si", "Si", "Si", "Si", "Si", "Si", "Si", "Si", "Si", "Si", "Si", "Si", "Si", "Si", "Si", "Si", "Si", "Si", "Si", "Si", "Ta", "Ta", "Ta", "Ta", "Ta", "Ta", "Ta", "Ta", "Ta", "Ta", "B", "B", "B", "B", "B", "B", "B", "B", "B", "B", "Ta", "Ta", "Ta", "Ta", "Ta", "Ta", "Ta", "Ta", "Ta", "Ta", "B", "B", "B", "B", "B", "B", "B", "B", "B", "B", "Ta", "Ta", "Ta", "Ta", "Ta", "Ta", "Ta", "Ta", "Ta", "Ta", "B", "B", "B", "B", "B", "B", "B", "B", "B", "B", "Ta", "Ta", "Ta", "Ta", "Ta", "Ta", "Ta", "Ta", "Ta", "Ta", "B", "B", "B", "B", "B", "B", "B", "B", "B", "B"], "cartesian_positions_angstrom": [[-3.358, 4.994, -16.861], [-0.295, 3.459, -16.841], [-6.444, 6.54, -16.801], [-8.744, 13.444, -16.766], [-5.665, 11.908, -16.751], [0.982, 6.02, -16.633], [-2.081, 7.545, -16.649], [0.234, 0.616, -16.576], [-5.16, 9.092, -16.558], [-8.222, 10.608, -16.528], [-4.26, 7.02, -15.798], [1.859, 3.923, -15.786], [-1.203, 5.47, -15.795], [-7.332, 8.528, -15.689], [-6.577, 13.928, -15.662], [-5.041, 5.461, -15.22], [-1.979, 3.946, -15.203], [1.087, 2.398, -15.147], [-4.257, 10.833, -15.122], [-7.371, 12.392, -15.108], [-1.143, 1.892, -14.353], [-0.315, 7.281, -14.329], [-3.326, 8.782, -14.26], [-9.53, 11.852, -14.117], [-6.511, 10.374, -14.117], [-2.9, 5.95, -14.156], [0.168, 4.427, -14.104], [-8.314, 14.449, -14.031], [-5.162, 12.777, -13.989], [-5.839, 7.435, -13.992], [-5.057, 5.384, -13.459], [0.971, 2.269, -12.893], [-2.012, 3.831, -12.834], [-4.341, 10.538, -12.612], [-7.293, 12.534, -12.517], [-1.906, 7.591, -12.374], [2.06, 4.448, -12.207], [-7.018, 8.658, -12.072], [-8.51, 10.61, -12.031], [-4.22, 7.54, -11.834], [-10.958, 11.443, -11.757], [-0.074, 4.043, -11.332], [0.102, 7.602, -11.261], [-4.02, 9.533, -10.425], [-7.493, 13.419, -10.305], [0.054, 1.872, -10.339], [-3.896, 5.821, -10.215], [-7.682, 9.611, -10.066], [-0.008, 5.795, -9.855], [-2.06, 9.631, -8.988], [-9.517, 13.459, -8.996], [-5.73, 9.696, -8.829], [-5.754, 13.338, -8.779], [-1.8, 1.896, -8.774], [-2.037, 5.832, -8.733], [-9.573, 11.536, -7.564], [-5.814, 7.694, -7.56], [1.987, 3.784, -7.496], [-1.988, 7.782, -7.47], [-1.915, 3.854, -7.449], [-5.753, 11.509, -7.372], [-7.659, 7.695, -6.097], [-7.713, 11.533, -6.11], [-3.872, 3.849, -6.126], [-3.903, 7.699, -6.132], [-11.486, 11.531, -6.14], [0.036, 3.85, -6.128], [-7.693, 9.616, -4.76], [-7.693, 13.462, -4.76], [-3.846, 5.77, -4.76], [-3.846, 9.616, -4.76], [0.0, 1.923, -4.76], [0.0, 5.77, -4.76], [-5.77, 5.77, -3.4], [-5.77, 9.616, -3.4], [-1.923, 1.923, -3.4], [-1.923, 5.77, -3.4], [-9.616, 9.616, -3.4], [-9.616, 13.462, -3.4], [-5.77, 7.693, -2.04], [-5.77, 11.539, -2.04], [-1.923, 3.846, -2.04], [-1.923, 7.693, -2.04], [-9.616, 11.539, -2.04], [1.923, 3.846, -2.04], [-3.846, 3.846, -0.68], [-3.846, 7.693, -0.68], [-11.539, 11.539, -0.68], [0.0, 3.846, -0.68], [-7.693, 7.693, -0.68], [-7.693, 11.539, -0.68], [-3.846, 5.77, 0.68], [-3.846, 9.616, 0.68], [0.0, 1.923, 0.68], [0.0, 5.77, 0.68], [-7.693, 9.616, 0.68], [-7.693, 13.462, 0.68], [-1.923, 1.923, 2.04], [-1.923, 5.77, 2.04], [-9.616, 9.616, 2.04], [-9.616, 13.462, 2.04], [-5.77, 5.77, 2.04], [-5.77, 9.616, 2.04], [-1.923, 3.846, 3.4], [-1.923, 7.693, 3.4], [-9.616, 11.539, 3.4], [1.923, 3.846, 3.4], [-5.77, 7.693, 3.4], [-5.77, 11.539, 3.4], [-11.539, 11.539, 4.76], [0.0, 3.846, 4.76], [-7.693, 7.693, 4.76], [-7.693, 11.539, 4.76], [-3.846, 3.846, 4.76], [-3.846, 7.693, 4.76], [0.099, 1.903, 6.15], [0.101, 5.767, 6.101], [-7.772, 9.616, 6.096], [-7.704, 13.47, 6.1], [-3.909, 5.758, 6.106], [-3.896, 9.626, 6.174], [-1.902, 5.693, 7.294], [-5.912, 9.63, 7.478], [-1.802, 1.891, 7.509], [-5.84, 13.454, 7.487], [-5.804, 5.809, 7.578], [-9.502, 13.441, 7.59], [-1.935, 7.534, 8.638], [-1.76, 3.907, 8.781], [-5.98, 11.548, 8.862], [-6.06, 7.773, 8.966], [2.153, 3.86, 8.997], [-9.479, 11.449, 8.973], [0.039, 7.42, 9.806], [-4.182, 11.325, 10.368], [-7.769, 10.476, 10.436], [0.258, 0.38, 10.434], [-4.718, 8.927, 10.547], [-3.121, 7.118, 10.598], [1.279, 5.584, 10.684], [-1.357, 4.043, 11.159], [1.575, 2.608, 11.133], [-6.752, 12.515, 11.122], [-4.548, 5.366, 11.203], [-9.039, 11.819, 12.398], [-5.914, 10.258, 12.475], [-0.618, 1.832, 12.495], [0.237, 7.186, 12.544], [-2.846, 8.748, 12.577], [-8.487, 8.923, 12.596], [-7.813, 14.356, 12.658], [-5.452, 7.424, 12.693], [-2.357, 5.887, 12.767], [0.633, 4.351, 12.816], [-6.865, 12.292, 13.521], [1.565, 2.275, 13.564], [-4.53, 5.377, 13.606], [-1.516, 3.821, 13.644], [-3.773, 10.749, 13.592], [-7.65, 10.755, 14.104], [-10.733, 12.283, 14.154], [-1.469, 7.677, 14.209], [-4.558, 9.212, 14.185], [-2.262, 2.296, 14.243], [-9.847, 10.207, 14.966], [-6.755, 8.676, 14.995], [2.472, 4.046, 15.028], [-3.675, 7.14, 15.051], [-0.614, 5.601, 15.078], [-8.56, 12.754, 15.193], [-5.493, 11.231, 15.208], [-0.102, 2.746, 15.263], [-2.395, 9.686, 15.258], [-3.177, 4.302, 15.294], [-1.516, 7.616, 16.126], [1.559, 6.07, 16.133], [-4.596, 9.154, 16.09], [-7.677, 10.688, 16.055], [-10.748, 12.214, 16.08], [-2.284, 6.083, 16.766], [0.791, 4.539, 16.761], [-5.362, 7.623, 16.734], [-8.444, 9.162, 16.697], [-7.673, 14.538, 16.714], [-4.467, 5.542, 17.599], [-1.4, 4.005, 17.609], [-3.707, 10.934, 17.559], [-6.79, 12.47, 17.545], [1.677, 2.46, 17.575], [-0.116, 6.56, 17.82], [-0.889, 1.177, 17.791], [-3.192, 8.102, 17.794], [-6.28, 9.647, 17.759], [-9.353, 11.178, 17.751], [-2.304, 6.021, 18.657], [0.77, 4.483, 18.652], [-5.385, 7.564, 18.623], [-8.47, 9.105, 18.598], [-7.699, 14.488, 18.616], [-3.07, 4.491, 19.304], [-0.0, 2.958, 19.295], [-2.304, 9.882, 19.275], [-5.39, 11.425, 19.244], [-8.468, 12.964, 19.261], [-1.409, 7.798, 20.142], [-2.188, 2.418, 20.154], [-4.498, 9.345, 20.098], [-7.581, 10.89, 20.089], [-10.656, 12.425, 20.124], [-0.904, 4.971, 20.362], [2.161, 3.445, 20.333], [-3.981, 6.51, 20.334], [-7.068, 8.058, 20.292], [-6.303, 13.45, 20.296], [-3.092, 4.432, 21.206], [-0.021, 2.902, 21.203], [-2.33, 9.822, 21.162], [-5.412, 11.366, 21.125], [-8.494, 12.915, 21.154], [-0.016, 6.753, 21.852], [-0.79, 1.382, 21.839], [-3.096, 8.294, 21.802], [-6.178, 9.837, 21.766], [-9.26, 11.388, 21.791]]}}], "notes_on_the_results": {"notes": ["the search could add or remove atoms at the chemical potentials given, as if from a reservoir, and the interface energy includes what that gained; had the two crystals been their only source, with pure elements left over, the same cells would give 2.97 J/m², or less if those elements reacted in turn"]}, "run_times": ["structure search with the learned potential PET-MAD, 7 runs (176 to 248 atoms): 680 to 1,759 s each on 16 vCPUs (AMD EPYC, Intel Xeon).", "r²SCAN relaxation in our DFT code, 4 runs (176 to 224 atoms): 215 to 1,730 s each on 16 vCPUs (AMD EPYC, Intel Xeon).", "r²SCAN single point in our DFT code (208 atoms): 834 s on 16 vCPUs (Intel Xeon).", "r²SCAN single point in our DFT code, 3 runs (176 to 224 atoms): 165 to 295 s each on 16 vCPUs (AMD EPYC, Intel Xeon)."]}